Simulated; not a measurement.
{"formula": "CsKReF6", "space_group": "P-31c", "property": "electric field gradients and quadrupole couplings", "method": {"name": "r²SCAN", "program": "dft", "known_error": "In our tests on 74 crystals, none a known magnet or with a U, 83 quadrupole couplings lay typically 10% from the measured ones, but small ones can be far off, and in four salts with nearly degenerate d orbitals Fe's Mössbauer splittings were mostly 1.6 to 3 times too large."}, "notes": ["The gradients are for atoms at rest. Vzz is the tensor's principal value of largest size. A coupling is the size of eQVzz/h, for the isotope's tabulated quadrupole moment Q (Stone, IAEA, INDC(NDS)-0833, 2021). The gradients are calculated with harder PAW data than usual, which can change the gradients at elements other than Re by about a tenth.", "Spin–orbit coupling is left out, which can move the gradients at and beside Re. In our tests it moved some heavy elements' by next to nothing, and Bi's in Bi₂Se₃ by over half.", "The gradients are those of the magnetic state, whose order, uneven filling of the orbitals or slight distortion can give a site a gradient or an asymmetry that the structure's symmetry forbids. Where it makes a site's atoms differ, the largest is given. An NQR line leaves out the hyperfine field of that order, which would split it.", "The remaining notes are on the crystal's structure and ground state.", "With spin–orbit coupling a gap in r²SCAN is usually too narrow, so it needn't be nearer the real one than the gap without.", "The magnetic orders were compared without spin–orbit coupling, which is strong on Re, and can change which is lowest.", "r²SCAN can choose the wrong magnetic order, or give one to a crystal that really has none."], "caution": "The crystal's structure or ground state is in some doubt; see the notes after the results.", "values": {"sites": {"Cs": {"Vzz_1e21_V_per_m2": -0.125, "asymmetry": 0.0, "isotope": "133Cs", "quadrupole_coupling_size_MHz": 0.01, "highest_NQR_line_MHz": 0.002}, "K": {"Vzz_1e21_V_per_m2": 2.17, "asymmetry": 0.0, "isotope": "39K", "quadrupole_coupling_size_MHz": 3.16, "highest_NQR_line_MHz": 1.58}, "Re": {"Vzz_1e21_V_per_m2": 2.76, "asymmetry": 0.0, "Vzz_axis": "along c", "isotope": "187Re", "quadrupole_coupling_size_MHz": 129, "highest_NQR_line_MHz": 38.8}, "F": {"Vzz_1e21_V_per_m2": 10.5, "asymmetry": 0.04}}}, "structure": {"cell": {"a": 6.388, "c": 11.46}, "sites": [["Cs", "2b", 0, 0, 0], ["K", "2c", "1/3", "2/3", 0.25], ["Re", "2d", "2/3", "1/3", 0.25], ["F", "12i", 0.077, 0.4145, 0.6536]], "relaxed_in": "r²SCAN", "starting_structure": "a calculated one from the Alexandria database"}, "ground_state": {"method": "r²SCAN", "program": "dft", "energy_above_hull_meV_per_atom": 43, "magnetic_order": "ferromagnetic", "kind_of_order_is_decided_in_this_method": false}, "notes_on_the_results": {"notes": ["By Löwdin's projections, Re's d orbitals hold 4.68 electrons, and dxy + dx²−y² − (dxz + dyz)/2 − dz² is −0.02, with z along the axis of Vzz. These counts move charge from anions to cations, so they compare only between sites with like neighbours, and to about 0.03 electron. A positive imbalance makes Vzz more positive, but uneven p orbitals, which aren't counted, often outweigh it.", "The remaining notes are on the crystal's structure and ground state.", "The magnetic order is undecided, since the lowest states are too close to rank with confidence.", "Without a U, the gap in r²SCAN of a compound with moments on an open d shell can be several times too narrow."]}, "run_times": {"this_property": ["r²SCAN single point with electric field gradients (18 atoms, 144 k-points, spin-polarised, 800 eV cutoff): 42 s on 16 vCPUs (Intel Xeon).", "r²SCAN single point (18 atoms, 144 k-points, spin-polarised): 36 s on 16 vCPUs (Intel Xeon).", "Together these used 21 vCPU-minutes."]}}